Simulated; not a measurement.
{"formula": "AgAlSeS", "space_group": "Cc", "property": "point defect", "of": {"defect": "F on S's site"}, "method": {"name": "HSE06 supercell at one k-point, with the atoms held where r²SCAN left them after a search in PBEsol, and corrected for its size", "program": "VASP 6.6.1, with our DFT code for the band gap and the permittivities, and pydefect 0.10.1 for the correction", "known_error": "Twenty donors' levels were 0.13 eV from measured ones on average, but the eight deeper than 0.1 eV were 0.3 off and the worst 1.2."}, "notes": ["Charges from +1 to −1 were calculated, in a supercell of 48 atoms whose images lie 10.7 Å apart. There, at one mean-value k-point, away from Γ, VASP relaxed twelve defect structures with PBEsol, and then, with r²SCAN, the best at each charge that the defect held. A relaxation stops, often at its first step in the second functional, once it is predicted to gain under 4 meV more in the first or 8 meV in the second, and that gain is counted. One that runs out of steps may have up to 50 meV left. The size correction (after Kumagai and Oba) uses a static permittivity of 7.8 to 8.3 by axis.", "Only the nearest neighbours are listed, so longer bonds may be left out.", "The remaining notes are on the crystal's structure and ground state.", "r²SCAN puts Cu's and Ag's filled d levels too high, so such a compound's gap is typically 0.6 to 1.1 eV too narrow, and can close."], "caution": "Some of these results are doubtful; see the notes after them.", "values": {"host_band_gap_eV": 2.68, "stable_charges": [1, -1], "transition_levels": [{"charges": "+1/-1", "above_valence_band_eV": 2.01, "below_conduction_band_eV": 0.67}]}, "structure": {"cell": {"a": 8.291, "b": 8.303, "c": 6.677, "beta": 127.36}, "sites": [["Ag", "4a", 0, 0.1414, 0], ["Al", "4a", 0.016, 0.3799, 0.5011], ["Se", "4a", 0.1545, 0.1399, 0.747], ["S", "4a", 0.1173, 0.4013, 0.2543]], "relaxed_in": "r²SCAN", "starting_structure": "a calculated one, made by putting other elements into a structure from the Materials Project or the Crystallography Open Database and relaxing it with the learned potential PET-OMat"}, "ground_state": {"method": "r²SCAN", "program": "our DFT code", "energy_above_hull_meV_per_atom": 4, "magnetic_order": "none"}, "notes_on_the_results": {"notes": ["VASP then ran HSE06 on three of the defect's structures and on the perfect cell, with the atoms held. Those are the states that were stable in r²SCAN or might become so, and the hybrid hasn't tested any other charge. The valence-band top is the perfect cell's highest level, moved by r²SCAN's step from its k-point to the true top, and the gap of 2.7 eV is HSE06's by our DFT code.", "As the Fermi level rises through the gap, the defect's charge goes from +1 to −1. (+1/−1) lies 2.01 eV above the valence-band top and 0.67 eV below the conduction-band bottom. It takes more than one electron at once (negative U), and there the charge 0 lies 0.52 eV higher.", "Counting from the valence-band top, the study from r²SCAN's energies, in the same gap, has (+1/−1) at 1.89 eV.", "At a charge of +1, it has 2 Al at 1.86 Å, where S had 2 Al at 2.27 Å and 2 Ag at 2.55 Å (of which 2 Ag are now 3.97 to 4.00 Å away), and lies 0.8 Å off the site, and 2 Ag atoms have moved 0.8 Å away from the defect's site. At a charge of −1, it has 2 Al at 1.75 to 1.95 Å, where S had 2 Al at 2.27 Å and 2 Ag at 2.55 Å (of which 2 Ag are now 3.11 to 3.13 Å away), and lies 1.4 Å off the site, and 2 Ag atoms have moved 0.7 Å towards the defect's site.", "Not every starting structure settled in the search for a distortion that traps an electron at a charge of +1, so a lower state at a charge of 0 may have been missed.", "HSE06 often makes so wide a gap too narrow, by a few tenths of an eV or, in the widest, by over 2 eV, so levels may lie further from one edge or both than is given, and one just inside the true gap may be missed."]}, "run_times": {"this_property": ["Our DFT code, r²SCAN single point (8 atoms, 60 k-points): 10 s on 4 vCPUs (AMD EPYC).", "Our DFT code, HSE06 single point with band energies (8 atoms, 60 k-points, bands at 3 k-points): 54 s on 16 vCPUs (AMD EPYC).", "Our DFT code, r²SCAN single point with band energies (8 atoms, 5×5×5 k-mesh, bands at 4 k-points): 14 s on 4 vCPUs (AMD EPYC).", "Our DFT code, r²SCAN DFPT Γ-point phonons, permittivity and Born charges with their ground state (8 atoms, 80 k-points, further k-points of its own for the field's response): 42 s on 16 vCPUs (AMD EPYC).", "pydefect, finite-size charge corrections, 20 runs: 2 to 4 s each on 4 vCPUs (AMD EPYC), summing to 54 s.", "Its runs, timed or not, include those on the perfect crystal, and the semilocal search for the defect's structures."]}}